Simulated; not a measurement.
{"formula": "Na3AgO2", "space_group": "Ibam", "property": "band gap under pressure", "method": {"name": "r²SCAN, from cells of slightly less and more volume with the shape and atoms relaxed, at 0 K", "program": "dft", "known_error": "In our tests of r²SCAN on nine mostly stiff crystals without moments, the gap's dE/d ln V was on average 1.0 eV from the measured one and its dE/dP 7 meV per GPa, though a soft crystal's error per GPa can be many times that."}, "notes": ["The remaining notes are on the crystal's structure and ground state.", "r²SCAN puts Cu's and Ag's filled d levels too high, so such a compound's gap is typically 0.8 to 1.5 eV too narrow, and can close."], "caution": "The crystal's structure or ground state is in some doubt; see the notes after the results.", "structure": {"cell": {"a": 5.432, "b": 10.843, "c": 5.882}, "sites": [["Na", "4a", 0, 0, 0.25], ["Na", "8g", 0, 0.2604, 0.25], ["Ag", "4d", 0.5, 0, 0], ["O", "8j", 0.2258, 0.1353, 0]], "relaxed_in": "r²SCAN", "starting_structure": "a measured one from the Crystallography Open Database"}, "values": {"gap_slope_with_pressure_meV_per_GPa": 20.0, "gap_slope_with_log_volume_eV": -1.17, "least_direct_gap_slope_with_log_volume_eV": -1.12, "hydrostatic_bulk_modulus_GPa": 58.3}, "ground_state": {"method": "r²SCAN", "program": "dft", "energy_above_hull_meV_per_atom": 0, "band_gap_eV": 1.53, "magnetic_order": "none"}, "notes_on_the_results": {"notes": ["With 2% less and more volume (steps of 0.02 in ln V), and the shape and atoms relaxed, the pressure changes by +1.22 and −1.11 GPa, which is a bulk modulus of 58.3 GPa. Each 1% of volume changes a by 0.33%, b by 0.30% and c by 0.37%.", "The r²SCAN gap changes by +23 meV when squeezed and by −23 meV when stretched, so dE/d ln V is −1.17 eV and dE/dP is 20.0 meV per GPa.", "The least direct gap changes by +22 meV when squeezed and by −22 meV when stretched, so its dE/d ln V is −1.12 eV and its dE/dP is 19.2 meV per GPa.", "The remaining notes are on the crystal's structure and ground state.", "Learned potentials relaxed some other structures of this formula and put them higher, and DFT didn't calculate them, so one may still be lower."]}, "run_times": {"this_property": ["r²SCAN relaxation in a fixed cell, 6 runs (12 atoms, 240 k-points): from 8 s to 13 s (both of those: 3 steps) on 16 vCPUs (AMD EPYC), summing to 59 s.", "r²SCAN single point with band energies, 3 runs (12 atoms, 72 k-points): from 7 s (bands at 30 k-points) to 8 s (bands at 46 k-points) on 4 vCPUs (AMD EPYC), summing to 22 s.", "Together these used 17 vCPU-minutes."]}}